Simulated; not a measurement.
{"formula": "BiOF", "space_group": "R-3m", "property": "effective masses", "method": {"name": "r²SCAN without spin–orbit coupling or phonons, as the bare bands' conductivity masses, averaged over each edge's carriers at 300 K", "program": "The DFT code and BoltzTraP2 26.3.1", "known_error": "Without spin–orbit coupling, masses in compounds of Tl, Pb, Bi, Po or At can be far off, and in our tests on two lead chalcogenides were about four times the measured ones or more."}, "notes": ["A carrier's mass is the harmonic mean over directions.", "The distance to the next band is the least at one k-point, among the states within 0.1 eV of the edge.", "Spin–orbit coupling on its heavy atoms can change the masses markedly.", "Coordinates of k are in the reciprocal axes of the conventional cell.", "The remaining notes are on the crystal's structure and ground state.", "With spin–orbit coupling a gap in r²SCAN is usually too narrow, so it needn't be nearer the real one than the gap without."], "caution": "Some of these results are doubtful; see the notes after them.", "structure": {"cell": {"a": 3.985, "c": 20.259}, "sites": [["Bi", "6c", 0, 0, 0.2386], ["O", "6c", 0, 0, 0.1287], ["F", "6c", 0, 0, 0.3798]], "relaxed_in": "r²SCAN", "starting_structure": "a calculated one from the Open Quantum Materials Database"}, "values": {"electron_mass_mₑ": 0.56, "electron_masses_by_direction_mₑ": {"in the ab plane": 0.53, "along c": 0.62}, "electron_density_of_states_mass_mₑ": 2.0, "effective_density_of_conduction_states_at_300_K_per_cm3": 6.9e+19, "conduction_bottom_at": "near k = (0.33, 0, 1.37)", "distance_to_the_next_conduction_band_eV": 1.3, "hole_mass_mₑ": 2.1, "hole_masses_by_direction_mₑ": {"in the ab plane": 1.9, "along c": 2.6}, "hole_density_of_states_mass_mₑ": 4.8, "effective_density_of_valence_states_at_300_K_per_cm3": 2.7e+20, "valence_top_at": "zone-boundary point k = (0, 0.5, 1)", "distance_to_the_next_valence_band_eV": 0.64}, "ground_state": {"method": "r²SCAN", "program": "dft", "energy_above_hull_meV_per_atom": 32, "magnetic_order": "none"}, "notes_on_the_results": {"notes": ["HSE06 puts the valence top at Γ, so the holes' masses may differ from these.", "The remaining notes are on the crystal's structure and ground state.", "The crystal lies 32 meV per atom above another structure of this formula, one built by analogy with a form of ScOF, in space group Pbcm.", "Another structure of this formula, a measured one (COD 1008842) in space group P4/nmm, lies 30 meV per atom below the crystal.", "Without spin–orbit coupling, a wide gap in r²SCAN of an oxide of Bi is typically within about 10% of the measured edge of absorption."]}, "run_times": {"this_property": ["r²SCAN single point with band energies, 7 runs (6 atoms, 108 k-points): from 6 s (bands at 1 k-point) to 19 s (bands at 270 k-points) on 4 vCPUs (Intel Xeon), summing to 88 s.", "BoltzTraP2, band interpolation and Boltzmann transport (6 atoms, 3 bands, 750 irreducible k-points): 39 s on 4 vCPUs (AMD EPYC).", "Together these used 8.5 vCPU-minutes."]}}